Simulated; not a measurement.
{"formula": "La4AgAu3", "space_group": "Pm", "property": "relaxed structure and formation energy", "method": {"name": "r²SCAN", "program": "our DFT code", "known_error": "On alloys and other crystals with few anions or none in our tests, it missed measured formation enthalpies by 0.05 eV per atom and volumes by 1.5% on average. Its competing phases and elements may have used any of our builds. Put on one zero, their energies agreed within 0.13 meV per atom in nine of ten, but about one magnetic run in fifty ended in another state."}, "notes": ["A learned potential took the relaxation's first steps, and DFT finished it. No distortion of lower symmetry was looked for, except any that an order of spins or orbitals brings, so the crystal may be unstable against one.", "The values with spin–orbit coupling rest on a further run, with no atom moved. All the others leave it out. In our tests on six compounds, our DFT code and VASP differed by 0.01 eV per atom on average in the coupling's effect on the formation energy.", "The hull is built from a list of measured and predicted phases of these elements, in the same method. Most of those were relaxed by a learned potential and then loosely by DFT, which in a few left the potential's cell as it was.", "In our tests the cohesive energies of 22 transition metals missed by 0.4 eV per atom on average, and a compound carries its elements' errors in proportion.", "The states at the Fermi level are averaged over about 0.1 eV.", "A label such as La1 counts that element's sites, in the structure's order.", "The formation energy is relative to double hcp La, fcc Ag and fcc Au.", "Our list of phases has no other structure of this formula, so none was compared."], "structure": {"cell": {"a": 5.957, "b": 4.894, "c": 7.64, "beta": 90.06}, "sites": [["La", "1a", 0, 0, 0], ["La", "1a", 0.2035, 0, 0.5069], ["La", "1b", 0.4859, 0.5, 0.1273], ["La", "1b", 0.7063, 0.5, 0.6375], ["Ag", "1a", 0.7053, 0, 0.3526], ["Au", "1a", 0.506, 0, 0.8591], ["Au", "1b", 0.2006, 0.5, 0.7745], ["Au", "1b", 0.9849, 0.5, 0.279]], "relaxed_in": "r²SCAN", "before_relaxation": {"source": "a calculated one from the Open Quantum Materials Database", "space_group": "Pm", "cell": {"a": 6.011, "b": 4.91, "c": 7.605, "beta": 90.02}, "sites": [["La", "1a", 0, 0, 0], ["La", "1a", 0.2127, 0, 0.5064], ["La", "1b", 0.4874, 0.5, 0.1315], ["La", "1b", 0.7136, 0.5, 0.6406], ["Ag", "1a", 0.7118, 0, 0.3573], ["Au", "1a", 0.5072, 0, 0.8621], ["Au", "1b", 0.2059, 0.5, 0.7753], ["Au", "1b", 0.9902, 0.5, 0.2791]]}}, "values": {"formation_energy_eV_per_atom": -0.741, "energy_above_hull_meV_per_atom": 1, "cohesive_energy_eV_per_atom": 4.35, "band_gap_eV": 0.0, "states_at_fermi_level_per_eV_per_atom": 0.69, "unenhanced_sommerfeld_coefficient_mJ_per_K2_per_mol_of_atoms": 1.63, "density_g_per_cm3": 9.35, "volume_Å3_per_atom": 27.84, "magnetic_order": "none", "formation_energy_with_spin_orbit_eV_per_atom": -0.763, "band_gap_with_spin_orbit_eV": 0.0, "states_at_fermi_level_with_spin_orbit_per_eV_per_atom": 0.67, "dimensions_of_bonding": 3, "is_polar": true, "nearest_neighbours_Å": {"Ag–Au": 3.01, "Au–Au": 3.12, "La–Au": 3.12}, "neighbours": {"La1": "6 Au at 3.13 to 3.25 Å, 1 Ag at 3.22 Å and 8 La at 3.91 to 4.09 Å", "La2": "5 Au (2 at 3.19, 1 at 3.24 and 2 at 3.27 Å), 2 Ag at 3.19 and 3.21 Å and 8 La at 3.96 to 4.15 Å", "La3 and La4": "5 Au at 3.12 to 3.21 Å, 2 Ag at 3.26 to 3.27 Å and 8 La at 3.91 to 4.15 Å", "Ag": "2 Au at 3.01 Å and 7 La at 3.19 to 3.27 Å", "Au1 and Au2": "2 Au at 3.12 Å and 7 La at 3.12 to 3.24 Å", "Au3": "2 Ag at 3.01 Å and 7 La at 3.19 to 3.27 Å"}, "lowest_mixture_of_other_formulas": [{"formula": "LaAu", "space_group": "Cmcm", "share_of_atoms": 0.5, "formation_energy_eV_per_atom": -0.9, "structure_is_from": "the Materials Project"}, {"formula": "La2AgAu", "space_group": "P2_1/m", "share_of_atoms": 0.5, "formation_energy_eV_per_atom": -0.585, "structure_is_from": "OQMD"}], "energy_above_that_mixture_meV_per_atom": 1}, "notes_on_the_results": {"notes": ["The relaxed crystal is itself among the listed phases, one from OQMD.", "No lower state came from starting with parallel or opposed spins."]}, "run_times": {"relaxation_and_ground_state": ["The learned potential PET-MAD, first guess at the structure, which DFT may not use (8 atoms): 10 s on 4 vCPUs (Intel Xeon).", "Our DFT code, r²SCAN single point, 12 runs (8 atoms): from 21 s (144 k-points, light settings) to 59 s (144 k-points, spin-polarised, light settings) on 4 vCPUs (AMD EPYC), summing to 8.8 min.", "Our DFT code, r²SCAN single point (8 atoms, 400 k-points): 22 s on 16 vCPUs (AMD EPYC).", "Our DFT code, r²SCAN relaxation (8 atoms, 160 k-points, 6 steps): 27 s on 16 vCPUs (AMD EPYC).", "Our DFT code, r²SCAN single point with band energies (8 atoms, 200 k-points, bands at 294 k-points): 28 s on 16 vCPUs (AMD EPYC).", "Our DFT code, r²SCAN single point with density of states (8 atoms, 90 k-points, 720-point k-mesh for the density of states): 13 s on 16 vCPUs (AMD EPYC).", "Our DFT code, r²SCAN+SOC single point with density of states (8 atoms, 90 k-points, 720-point k-mesh for the density of states): 63 s on 16 vCPUs (AMD EPYC).", "Together these used 77 vCPU-minutes."]}}